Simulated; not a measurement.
{"formula": "ZnInGa", "space_group": "F-43m", "property": "Bader charges", "method": {"name": "r²SCAN, with Bader's analysis of the density", "program": "our DFT code", "known_error": "In our tests on over 100 crystals, our DFT code's and VASP's mean charges of an element differed by 0.01 e in the median, and by about 0.3 e at most, in perchlorates, where our DFT code's match a calculation with all the electrons."}, "notes": ["A Bader charge is not an oxidation state: in a salt it's usually smaller, and in an alloy it also counts how the atoms share the space.", "Our own script averages the atoms' charges, and gives any maximum of the density on a bond between two like atoms of a non-metal or metalloid to those atoms.", "Electrons between the atoms, as in an electride, count as an atom's unless the density has a maximum there."], "structure": {"cell": {"a": 6.287}, "sites": [["Zn", "4a", 0, 0, 0], ["In", "4c", 0.25, 0.25, 0.25], ["Ga", "4d", 0.75, 0.75, 0.75]], "relaxed_in": "r²SCAN", "starting_structure": "a calculated one from the Alexandria database"}, "values": {"mean_charges_e": {"Zn": -0.2, "In": 0.24, "Ga": -0.04}, "mean_basin_volumes_Å3": {"Zn": 17.2, "In": 23.6, "Ga": 21.3}}, "ground_state": {"method": "r²SCAN", "program": "our DFT code", "energy_above_hull_meV_per_atom": 45, "magnetic_order": "none"}, "run_times": {"this_property": ["Our DFT code, r²SCAN single point with Bader charges (3 atoms, 15×15×15 k-mesh): 13 s on 4 vCPUs (Intel Xeon)."]}}